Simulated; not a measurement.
{"formula": "CoAs3", "space_group": "Im-3", "property": "point defect", "of": {"defect": "Sn on As's site"}, "method": {"name": "r²SCAN supercell at one k-point, searched from several starting structures in PBEsol, corrected for its size, and set against HSE06's band edges", "program": "VASP 6.6.1, with our DFT code for the band edges and the permittivity, and pydefect 0.10.1 for the correction", "known_error": "Twenty-four acceptors' levels were 0.26 eV from measured ones on average, and mostly too deep; formation energies were 0.5 eV off for Schottky and Frenkel pairs, nearly all in halides, and a like calculation of neutral oxygen vacancies was 0.8 eV off."}, "notes": ["Charges from +1 to −1 were calculated, in a supercell of 64 atoms whose images lie 11.6 Å apart. There, at one mean-value k-point, away from Γ, VASP relaxed eight defect structures with PBEsol, and then, with r²SCAN, the best at each charge that the defect held. A relaxation stops, often at its first step in the second functional, once it is predicted to gain under 4 meV more in the first or 8 meV in the second, and that gain is counted. One that runs out of steps may have up to 50 meV left. The size correction (after Kumagai and Oba) uses a static permittivity of 24, from our DFT code's perturbation theory with r²SCAN. That functional gives this crystal a direct gap of only 0.18 eV, so the permittivity is a rough one, from a coarse k-mesh that avoids the points of high symmetry.", "This method can miss carriers that trap themselves on low-spin Co in its oxides, so it may miss one on Co here, and a shallow level may in truth be deep."], "caution": "Some of these results are doubtful; see the notes after them.", "structure": {"cell": {"a": 8.2}, "sites": [["Co", "8c", 0.25, 0.25, 0.25], ["As", "24g", 0, 0.1507, 0.3417]], "relaxed_in": "r²SCAN", "starting_structure": "a measured one from the Crystallography Open Database"}, "values": {"host_band_gap_eV": 0.61, "stable_charges": [0, -1], "transition_levels": [{"charges": "0/-1", "above_valence_band_eV": 0.0, "below_conduction_band_eV": 0.61, "kind": "shallow acceptor"}], "formation_energy_with_fermi_level_at_valence_band_top_eV": {"0": 0.34, "-1": 0.34}, "formation_energy_with_fermi_level_in_mid_gap_eV": 0.04, "growth_for_these_energies": {"favours_the_defect": "most", "chemical_potentials_from_elements_at_0_K_eV": {"Sn": 0.0, "As": -0.31}, "in_equilibrium_with": ["elemental Sn", "solid CoAs₂ from the Materials Project"]}}, "ground_state": {"method": "r²SCAN", "program": "our DFT code", "energy_above_hull_meV_per_atom": 0, "magnetic_order": "none"}, "notes_on_the_results": {"notes": ["Aligned by the mean electrostatic potential, HSE06's valence-band top lies 0.06 eV below r²SCAN's, and its conduction-band bottom 0.41 eV above r²SCAN's, whose gap is 0.13 eV with the supercell's settings. Unless it is said below, a deep level stays put while those edges move, so its depth changes by that edge's shift.", "The level (0/−1) is shallow: no deeper state of its hole was found by a search that began in PBEsol, and a hydrogen-like model with a calculated band mass of 0.1 free-electron masses binds it by under 0.01 eV.", "At a charge of −1, it has 2 Co at 2.44 Å and 2 As at 2.57 to 2.70 Å, where As had 2 Co at 2.33 Å and 2 As at 2.47 to 2.60 Å.", "With the Fermi level at the valence-band top, the formation energy is 2.01 eV at a charge of +1. By these runs that charge is never stable, and in a larger cell the defect may not keep it.", "With the Fermi level less than 0.27 eV below the conduction-band bottom its energy is below zero, so it would form until it had pushed the Fermi level back.", "With so narrow a gap in r²SCAN the bands are far from parabolic, so the band mass is rough, and so is a shallow level's depth. Only the nearest neighbours are listed, so longer bonds may be left out. HSE06 may make the gap of a non-magnetic compound of Co far too wide, as it does pyrite's by over 1 eV, so levels may lie nearer one edge or both than is given. The edges' error also passes into the formation energies of charged states, and of those with a shallow or localised carrier.", "The remaining notes are on the crystal's structure and ground state.", "In r²SCAN, a gap as narrow as this crystal's is often half the real one, or less."]}, "run_times": {"this_property": ["Our DFT code, r²SCAN single point (16 atoms, 32 k-points): 14 s on 4 vCPUs (Intel Xeon Platinum 8175M).", "Our DFT code, HSE06 single point with band energies, 2 runs (16 atoms, 4×4×4 k-mesh): 55 s (bands at 2 k-points) and 2.3 min (bands at 1 k-point) on 16 vCPUs.", "Our DFT code, r²SCAN single point with band energies (16 atoms, 4×4×4 k-mesh, bands at 4 k-points): 8 s on 4 vCPUs (Intel Xeon 6975P-C).", "Our DFT code, r²SCAN DFPT permittivity and Born charges with their ground state (16 atoms, 3×3×3 k-mesh): 26 min on 4 vCPUs (Intel Xeon 6975P-C).", "Our DFT code, r²SCAN DFPT Γ-point phonons with their ground state (16 atoms, 3×3×3 k-mesh): 93 min on 4 vCPUs (Intel Xeon Platinum 8124M).", "pydefect, finite-size charge corrections, 8 runs: 2 s each on 4 vCPUs, summing to 16 s.", "Its runs, timed or not, include those on the perfect crystal, and any on an element, but not those behind its hull of competing phases."]}}